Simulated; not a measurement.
{"material": "amorphous SiO₂/largely crystalline HfO₂ with an oxide layer of 50% Sc and 50% W", "family": "dipole layers between amorphous silica and largely crystalline hafnia", "design": {"dopant": "W", "codopant": "Sc", "share": 50}, "added_cations_1e14_per_cm2": {"Sc": 3.63, "W": 3.63}, "method": "Learned potentials made this structure. NEP89 quenched the two films, and PET-MAD relaxed them, and then, with every mass set to 25 u, melted the middle of the stack at 5000 K, held it at 3200 K for 4.5 ps, cooled it to 1400 K in 9 ps and then to 100 K, and relaxed it. r²SCAN at 500 eV (PAW, Γ point, dipole correction) then relaxed it for up to 12 steps, towards 0.12 eV/Å. Atoms tagged 0 stayed where the potentials put them, and those tagged 2 moved as one body. The undoped stacks' and crystalline oxides' values were calculated beforehand in the DFT code, with the same PAW files. A threshold shift is the vacuum step of a blank, which is the same stack with a layer of HfO₂, less this stack's.", "check_against_measurements": "This method missed its check: for six elements, differences between mean shifts were 0.32 V off, where 0.25 was allowed and predicting no change gives 0.44. That supports a large change's direction, and not its size. The other quantities are unchecked. Measured with Sc alone, in other stacks: −0.05 V for a whole film of its oxide, with fixed charge taken out (Adachi et al., ECS Transactions 11(4), 157, 2007). No measured shift was compared for W.", "limits": "There is no silicon channel, gate metal or fixed charge, and the layer was put at the interface by hand. The potentials have no explicit long-range electrostatics. PET-MAD's energies favour large dipoles more than r²SCAN's do, so it probably exaggerates differences between layers. The slab's free faces can set its gap. The melt's height is fixed by an assumed volume for each oxide, which the added thickness mostly repeats.", "note": "This is one small glass. Its step scatters from glass to glass by 0.6 to 1.2 V, depending on the layer, so only the mean of many is a prediction. A state's shares are as the DFT code divides it among the atoms, and another division would give other shares.", "zero_of_the_shifts": "The blank only adds HfO₂ to HfO₂, which should shift nothing, yet its vacuum step lies 0.26 ± 0.05 V from that of the stack with no layer, for an unknown cause. So the zero of these shifts is unsure by about that much, and those from the blank were mostly more negative than the measured ones. This layer's mean shift is negative from the blank and positive from the stack with no layer, so the calculation doesn't show which way it moves a threshold.", "threshold_shift_of_all_cells_V": {"mean": -0.121, "standard_error": 0.074, "cells": 128, "mean_from_the_stack_with_no_layer": 0.144}, "r2SCAN": {"vacuum_step_hafnia_less_silica_eV": -0.948, "slab_gap_eV": 2.222, "highest_filled_state_shares": {"O": 0.95, "Si": 0.0, "Hf": 0.05, "Sc": 0.0, "W": 0.0}, "lowest_empty_state_shares": {"O": 0.41, "Si": 0.01, "Hf": 0.01, "Sc": 0.01, "W": 0.56}, "threshold_shift_V": -0.727, "largest_force_left_eV_per_angstrom": 0.089, "dopants": {"Sc": {"effective_coordination_number": 4.66, "oxygen_bond_angstrom": 2.061, "share_of_its_oxygens_on_Si": 0.15, "share_of_its_oxygens_on_Hf": 0.65}, "W": {"effective_coordination_number": 4.51, "oxygen_bond_angstrom": 1.832, "share_of_its_oxygens_on_Si": 0.24, "share_of_its_oxygens_on_Hf": 0.47}}, "Si_O_Si_bridges": 43, "oxygens_on_one_Si": 10, "O_O_bonds": 0}, "structure_from_the_learned_potentials": {"cell_angstrom": [10.5, 10.5, 30.0], "elements": "O O O Si O O O Si Si Si O O O O Si O O O O O O O O O O Si Si O O O Si Si O Si O O Si O O O Si Si Si O Si O O Si O O O O O O O O Si O Si O O Si Si O Si O Si Si O Si O O O Hf O O Hf O O Hf O O O Hf O O Hf Hf Hf O O Hf Hf O O O Hf Hf O O O O O O O Hf O Hf Hf Hf O O O O O O O Hf O O Hf O O Hf O Hf O O O Hf Hf O Hf O O O O O O O O Hf Hf O O O Sc O W W Sc O O Sc O W O O O W O Sc O O O O O O O O", "tags": "10011101101011011000001010011010111000100000101001110010001011000011011122122111111212222111221121222212211112121222111122112111111121211222212111111111111111111111111111", "positions_angstrom": [[4.16, 8.704, 11.414], [8.244, 7.063, 5.344], [1.873, 1.411, 7.163], [1.636, 3.62, 11.531], [1.367, 5.166, 12.13], [2.668, 6.27, 10.228], [1.326, 9.439, 7.432], [7.216, 5.738, 11.287], [9.752, 2.538, 9.838], [7.905, 9.722, 8.639], [6.34, 1.616, 11.379], [9.821, 8.393, 6.622], [8.123, 6.354, 12.588], [5.421, 1.867, 16.422], [4.308, 3.884, 6.552], [2.337, 10.463, 12.255], [4.902, 3.649, 10.734], [9.495, 9.501, 8.969], [7.973, 9.884, 5.428], [5.726, 4.216, 5.829], [7.394, 2.097, 5.696], [3.8, 10.243, 7.657], [0.347, 2.711, 11.037], [7.485, 3.846, 7.745], [7.653, 5.928, 9.724], [7.238, 3.66, 6.132], [0.405, 1.994, 6.912], [8.823, 4.512, 14.84], [7.167, 4.171, 11.69], [1.698, 5.361, 7.899], [3.83, 8.604, 17.146], [2.68, 9.256, 8.28], [2.448, 3.753, 10.136], [2.596, 9.217, 11.343], [8.768, 1.406, 10.497], [7.784, 0.582, 7.758], [1.443, 4.853, 6.368], [3.001, 4.612, 5.858], [2.217, 2.801, 12.76], [8.394, 4.509, 5.354], [8.338, 4.94, 8.603], [3.43, 1.327, 7.553], [1.965, 6.646, 8.838], [0.536, 7.417, 8.895], [4.893, 7.52, 12.227], [4.382, 4.26, 8.156], [9.218, 4.043, 9.629], [0.031, 8.687, 8.025], [7.431, 8.528, 7.601], [2.32, 9.63, 9.808], [2.394, 9.28, 16.963], [9.158, 7.344, 15.01], [0.649, 3.451, 6.276], [0.347, 5.81, 5.565], [7.08, 9.932, 9.993], [4.195, 2.248, 6.465], [9.213, 5.822, 5.88], [9.158, 5.789, 7.507], [5.925, 3.108, 11.865], [9.852, 1.128, 6.032], [10.308, 9.344, 16.656], [6.793, 9.585, 13.617], [8.248, 0.815, 6.204], [3.086, 7.684, 8.219], [8.273, 8.459, 6.185], [10.147, 2.132, 8.308], [2.281, 6.465, 11.786], [3.9, 3.436, 9.505], [3.798, 1.894, 9.025], [7.506, 0.57, 11.085], [1.639, 7.953, 11.822], [5.834, 6.563, 11.35], [9.043, 1.095, 22.38], [5.119, 9.932, 23.081], [1.891, 0.437, 15.064], [3.845, 2.789, 24.279], [5.318, 6.252, 22.769], [7.833, 9.582, 20.152], [9.346, 7.993, 21.919], [3.587, 4.454, 20.229], [4.965, 9.579, 16.439], [9.756, 5.955, 20.579], [7.892, 1.617, 15.711], [2.739, 7.815, 24.025], [7.252, 6.684, 16.225], [0.951, 4.465, 22.586], [5.212, 2.719, 22.738], [7.672, 1.052, 23.917], [0.281, 6.461, 22.568], [9.46, 7.415, 18.355], [4.926, 2.759, 20.48], [6.057, 9.58, 19.255], [2.498, 4.468, 23.888], [3.3, 9.77, 24.474], [8.815, 3.917, 22.12], [7.036, 7.026, 21.699], [10.38, 2.663, 22.845], [3.588, 1.014, 20.226], [5.918, 8.201, 23.57], [6.767, 6.04, 24.266], [3.705, 4.372, 22.243], [6.233, 4.438, 22.362], [0.044, 2.714, 16.372], [8.633, 9.573, 23.879], [1.044, 8.41, 23.116], [0.67, 6.111, 18.892], [2.039, 4.559, 18.953], [8.411, 8.273, 16.838], [8.746, 4.139, 20.094], [7.894, 7.674, 23.44], [7.338, 10.181, 17.42], [9.041, 2.722, 24.398], [6.534, 4.075, 16.91], [1.368, 2.798, 24.451], [1.469, 6.224, 24.33], [1.023, 0.806, 22.91], [2.45, 9.841, 20.357], [8.261, 7.382, 20.102], [4.778, 4.448, 18.578], [4.502, 6.285, 20.521], [10.13, 9.902, 22.317], [3.772, 7.842, 22.367], [9.885, 2.068, 13.785], [5.89, 2.789, 18.45], [6.056, 0.109, 24.656], [2.532, 6.153, 15.669], [6.895, 7.838, 18.456], [5.171, 0.853, 18.803], [10.062, 4.235, 18.624], [3.153, 7.869, 20.404], [0.98, 2.706, 19.005], [10.386, 9.968, 20.379], [7.805, 4.366, 23.764], [10.489, 9.773, 13.845], [6.336, 0.991, 22.352], [10.198, 2.503, 20.583], [2.359, 2.621, 20.54], [6.566, 2.805, 24.247], [9.197, 6.098, 23.776], [3.722, 0.993, 22.403], [3.924, 6.08, 24.288], [1.153, 9.944, 18.678], [2.598, 1.188, 24.049], [2.327, 1.125, 18.542], [4.03, 7.09, 16.6], [4.292, 8.515, 18.695], [6.152, 5.859, 17.867], [7.519, 9.39, 15.08], [6.26, 0.325, 16.015], [9.234, 2.721, 15.264], [1.273, 1.173, 13.252], [1.115, 5.993, 16.903], [1.78, 6.452, 20.968], [5.265, 3.822, 15.165], [7.648, 2.507, 19.364], [7.953, 6.076, 14.456], [5.479, 3.059, 13.387], [5.835, 0.314, 14.194], [3.484, 4.504, 15.382], [0.988, 9.392, 15.216], [3.642, 6.551, 12.747], [8.97, 0.883, 19.872], [1.837, 7.852, 14.706], [7.723, 10.161, 12.44], [5.902, 8.262, 13.303], [5.015, 9.658, 20.934], [6.261, 5.486, 14.334], [7.426, 5.494, 19.396], [1.61, 7.907, 18.961], [10.278, 1.021, 18.42]]}, "structure_after_r2SCAN": {"cell_angstrom": [10.5, 10.5, 30.0], "elements": "O O O Si O O O Si Si Si O O O O Si O O O O O O O O O O Si Si O O O Si Si O Si O O Si O O O Si Si Si O Si O O Si O O O O O O O O Si O Si O O Si Si O Si O Si Si O Si O O O Hf O O Hf O O Hf O O O Hf O O Hf Hf Hf O O Hf Hf O O O Hf Hf O O O O O O O Hf O Hf Hf Hf O O O O O O O Hf O O Hf O O Hf O Hf O O O Hf Hf O Hf O O O O O O O O Hf Hf O O O Sc O W W Sc O O Sc O W O O O W O Sc O O O O O O O O", "tags": "10011101101011011000001010011010111000100000101001110010001011000011011122122111111212222111221121222212211112121222111122112111111121211222212111111111111111111111111111", "positions_angstrom": [[4.086, 8.787, 11.449], [8.244, 7.063, 5.344], [1.873, 1.411, 7.163], [1.59, 3.655, 11.471], [1.29, 5.2, 12.039], [2.69, 6.251, 10.207], [1.326, 9.439, 7.432], [7.116, 5.798, 11.223], [9.723, 2.544, 9.823], [7.905, 9.722, 8.639], [6.242, 1.712, 11.219], [9.821, 8.393, 6.622], [8.003, 6.438, 12.493], [5.045, 2.081, 16.22], [4.308, 3.884, 6.552], [2.156, 10.492, 12.238], [4.751, 3.748, 10.742], [9.495, 9.501, 8.969], [7.973, 9.884, 5.428], [5.726, 4.216, 5.829], [7.394, 2.097, 5.696], [3.8, 10.243, 7.657], [0.303, 2.679, 11.051], [7.485, 3.846, 7.745], [7.612, 5.944, 9.674], [7.238, 3.66, 6.132], [0.405, 1.994, 6.912], [8.573, 4.714, 14.809], [7.063, 4.23, 11.614], [1.698, 5.361, 7.899], [3.438, 8.855, 16.936], [2.68, 9.256, 8.28], [2.334, 3.736, 10.032], [2.513, 9.266, 11.335], [8.711, 1.44, 10.464], [7.784, 0.582, 7.758], [1.443, 4.853, 6.368], [3.001, 4.612, 5.858], [2.182, 2.848, 12.696], [8.394, 4.509, 5.354], [8.338, 4.94, 8.603], [3.43, 1.327, 7.553], [1.965, 6.646, 8.838], [0.536, 7.417, 8.895], [4.818, 7.557, 12.19], [4.382, 4.26, 8.156], [9.238, 4.067, 9.628], [0.031, 8.687, 8.025], [7.431, 8.528, 7.601], [2.301, 9.673, 9.788], [1.999, 9.497, 16.734], [8.829, 7.561, 14.904], [0.649, 3.451, 6.276], [0.347, 5.81, 5.565], [7.038, 9.956, 9.959], [4.195, 2.248, 6.465], [9.213, 5.822, 5.88], [9.158, 5.789, 7.507], [5.824, 3.172, 11.802], [9.852, 1.128, 6.032], [9.916, 9.56, 16.467], [6.593, 9.723, 13.521], [8.248, 0.815, 6.204], [3.086, 7.684, 8.219], [8.273, 8.459, 6.185], [10.147, 2.132, 8.308], [2.231, 6.49, 11.736], [3.83, 3.448, 9.479], [3.798, 1.894, 9.025], [7.406, 0.648, 11.011], [1.571, 7.963, 11.722], [5.73, 6.632, 11.25], [8.453, 1.352, 22.147], [4.53, 10.189, 22.848], [1.48, 0.65, 14.912], [3.256, 3.046, 24.046], [4.729, 6.509, 22.535], [7.288, 9.835, 19.987], [8.763, 8.246, 21.69], [3.03, 4.699, 19.993], [4.611, 9.821, 16.269], [9.192, 6.187, 20.382], [7.567, 1.869, 15.542], [2.149, 8.072, 23.792], [6.869, 6.89, 16.042], [0.361, 4.722, 22.352], [4.623, 2.976, 22.505], [7.083, 1.309, 23.683], [-0.309, 6.718, 22.335], [8.983, 7.67, 18.205], [4.369, 3.021, 20.253], [5.532, 9.851, 19.063], [1.909, 4.725, 23.655], [2.71, 10.027, 24.24], [8.222, 4.158, 21.887], [6.45, 7.271, 21.466], [9.79, 2.92, 22.612], [3.026, 1.266, 19.986], [5.328, 8.458, 23.337], [6.178, 6.297, 24.033], [3.115, 4.629, 22.01], [5.643, 4.695, 22.128], [-0.251, 2.924, 16.34], [8.043, 9.83, 23.646], [0.454, 8.667, 22.882], [0.149, 6.362, 18.711], [1.487, 4.793, 18.724], [7.995, 8.49, 16.685], [8.199, 4.392, 19.86], [7.304, 7.931, 23.207], [6.932, 10.478, 17.281], [8.452, 2.979, 24.165], [6.024, 4.34, 16.725], [0.778, 3.055, 24.217], [0.879, 6.48, 24.096], [0.433, 1.063, 22.677], [1.918, 10.086, 20.12], [7.697, 7.616, 19.906], [4.226, 4.708, 18.345], [3.937, 6.539, 20.272], [9.54, 10.159, 22.084], [3.182, 8.099, 22.134], [9.689, 2.302, 13.71], [5.354, 3.05, 18.254], [5.466, 0.366, 24.423], [2.138, 6.37, 15.538], [6.398, 8.113, 18.229], [4.634, 1.112, 18.596], [9.501, 4.508, 18.378], [2.611, 8.121, 20.165], [0.419, 2.951, 18.729], [9.858, 10.218, 20.155], [7.215, 4.623, 23.53], [10.175, 9.944, 13.614], [5.746, 1.248, 22.119], [9.641, 2.77, 20.329], [1.805, 2.862, 20.278], [5.976, 3.062, 24.013], [8.608, 6.355, 23.543], [3.132, 1.25, 22.169], [3.334, 6.337, 24.054], [0.617, 10.178, 18.454], [2.008, 1.445, 23.816], [1.777, 1.357, 18.294], [3.673, 7.326, 16.425], [3.808, 8.771, 18.502], [5.598, 6.133, 17.647], [7.273, 9.661, 15.0], [5.923, 0.566, 15.834], [8.98, 2.92, 15.172], [1.025, 1.303, 13.043], [0.679, 6.252, 16.718], [1.199, 6.709, 20.716], [4.9, 4.032, 14.971], [7.104, 2.757, 19.144], [7.667, 6.252, 14.358], [5.375, 3.095, 13.312], [5.532, 0.4, 14.003], [3.122, 4.748, 15.19], [0.619, 9.578, 15.035], [3.567, 6.602, 12.717], [8.416, 1.136, 19.651], [1.511, 8.052, 14.526], [7.57, 10.299, 12.396], [5.858, 8.295, 13.253], [4.465, 9.905, 20.715], [6.002, 5.628, 14.124], [6.872, 5.748, 19.171], [1.115, 8.15, 18.7], [9.704, 1.234, 18.193]]}, "run_times": ["melt and quench of 2 cells with the learned potential PET-MAD, 64 runs (170 atoms): 4,254 to 5,451 s each on 4 vCPUs (AMD EPYC).", "r²SCAN relaxation, 128 runs (170 atoms): 150 to 1,060 s each on 16 vCPUs (AMD EPYC, Intel Xeon).", "HSE06 single point, 4 runs (170 atoms): 448 to 1,343 s each on 16 vCPUs (AMD EPYC, Intel Xeon)."]}